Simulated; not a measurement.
{"formula": "Y2(CN2)3", "space_group": "R-3c", "property": "self-trapping of a carrier as a small polaron", "of": {"carrier": "electron"}, "method": {"name": "r²SCAN supercell at one k-point, searched from several distortions in PBEsol, with the carrier's self-interaction avoided by taking its energy from an orbital of the distorted, neutral cell and its forces from a run with a twentieth of it, and corrected for the cell's size", "program": "VASP 6.6.1, with our DFT code for the permittivities, and pydefect 0.10.1 for the correction", "known_error": "In 34 cases in oxides and halides, of which only three were free holes, it agreed with measurement on whether a carrier traps itself."}, "notes": ["The remaining notes are on the crystal's structure and ground state.", "The gap in r²SCAN is typically 20 to 30% too narrow, by our tests."], "caution": "Some of these results are doubtful; see the notes after them.", "structure": {"cell": {"a": 6.451, "c": 29.738}, "sites": [["Y", "12c", 0, 0, 0.1635], ["C", "18e", 0.2926, 0, 0.25], ["N", "36f", 0.0065, 0.4143, 0.9553]], "relaxed_in": "r²SCAN", "starting_structure": "a calculated one from the Materials Project"}, "values": {"trapping_energy_eV": null}, "ground_state": {"method": "r²SCAN", "program": "our DFT code", "energy_above_hull_meV_per_atom": 7, "magnetic_order": "none"}, "notes_on_the_results": {"notes": ["The supercell has 66 atoms, and its images lie 10.6 Å apart. In that cell, at one mean-value k-point, away from Γ, VASP relaxed three starting distortions with PBEsol, and then with r²SCAN the lowest that stayed localised. In r²SCAN, at that k-point, the undistorted cell's lowest empty orbital is 70% on Y, 23% on C and 7% on N, counting only what lies within spheres about the atoms, which would miss much of it if it is s-like. The electron's level is the energy of the lowest empty orbital of the distorted, neutral cell.", "The numbers below aren't settled, and the electron may not be trapped at all, since it is spread over many atoms, and bound only by the correction for the cell's size.", "The electron traps itself, and gains 0.19 eV over a free one at the conduction-band bottom. Its level lies 0.72 eV below that edge, and the distortion costs 0.53 eV of that. But here the electron lies on a row of Y atoms, 5.03 to 6.13 Å apart, that runs right through the supercell and its images, though the correction for the cell's size takes it for a point charge. So its shape and its level's depth can't be trusted, and its gain is probably too large. In Ca₃SrO₄, the one oxide whose holes we tested for this, in PBEsol, larger cells lowered the gain by up to 0.1 eV.", "18% of its orbital is on one Y, with 41% in all on three more Y and 15% in all on two C, up to 6.2 Å away. The first Y's 6 bonds to N, of 2.33 to 2.38 Å, change by between −0.04 and +0.05 Å.", "These energies already include pydefect's correction for the cell's small size, mostly for the ions' polarisation beyond it. It lowers the electron's energy by 0.27 eV and deepens its level by 0.54 eV, but those parts depend on the supercell, and only the totals belong to the crystal. The correction uses a high-frequency permittivity of 2.8 to 4.9 by axis, and a static permittivity of 6.0 to 12.7 by axis.", "Hopping barrier: not settled, since at a hop's midpoint the carrier spreads too far for this cell to show whether it is still bound.", "The remaining notes are on the crystal's structure and ground state.", "The crystal lies 7 meV per atom above another structure of this formula, one built by analogy with a form of Tm₂C₃N₆, in space group C2/m."]}, "run_times": {"this_property": ["Our DFT code, r²SCAN single point (22 atoms, 36 k-points): 7 s on 4 vCPUs (AMD EPYC).", "Our DFT code, r²SCAN DFPT Γ-point phonons, permittivity and Born charges with their ground state (22 atoms, 36 k-points, further k-points of its own for the field's response): 47 s on 16 vCPUs (Intel Xeon).", "pydefect, finite-size charge corrections, 3 runs: 2 to 3 s each on 4 vCPUs (Intel Xeon), summing to 8 s."]}}